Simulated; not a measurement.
{"series": "dissociative adsorption, as the cover of the other sites changes (reaction: SbH₃(g) → SbH₂* + H*; crystal: Si; face: (001)-2×1 with rebonded SB steps; at two neighbouring rebonded atoms at a step's foot (bare Si and bare Si))", "what_changes": "the cover of the other sites", "about": "These values are gathered from the members' own records, and the series may have further members that aren't given here. A pair of members is compared in the methods that have both. The methods disagree on it if two put it in opposite orders, each by more than any stated margin, and it's otherwise too close to tell if one is within that margin. Signs are counted likewise. A percentage is null where the mean size is within the margin. Agreement between methods doesn't show that they're right.", "quantities": [{"quantity": "the largest rise on the whole way from the reactants to the products, any desorption included, in eV", "methods_and_checks": ["Plane-wave PAW DFT on slabs in the DFT code, with no zero-point terms. A learned potential proposed the structures, r²SCAN+rVV10 converged them, and any other method is a single point on those. This sort of step missed our check against measurements. Against 3 measured activation energies of hydrides' and HCl's sticking on Si(001) and Ge(001), with zero-point terms added and the lowest of our mechanisms for each, r²SCAN+rVV10 was off by 0.33 eV on average (98% of their mean size), and too low in each. On the same structures the error was 0.26 eV (77%) in HSE06-D3(BJ), 0.21 eV (62%) in rev-vdW-DF2, 0.19 eV (57%) in RPBE. An apparent activation energy of sticking is only a rough measure of the saddle's energy from the gas. RPBE has no dispersion term, so can put a state that dispersion binds, as it does a large adsorbed molecule, far too high. The methods' agreement is therefore also counted without it."], "members": [{"member": "H", "note": "No saddle was found.", "r²SCAN+rVV10": 0.0}, {"member": "none", "note": "No saddle was found. Its own record lists a doubt.", "r²SCAN+rVV10": 0.0}]}, {"quantity": "the reaction energy, in eV", "methods_and_checks": ["Plane-wave PAW DFT on slabs in the DFT code, with no zero-point terms. A learned potential proposed the structures, r²SCAN+rVV10 converged them, and any other method is a single point on those. This sort of step missed our check against measurements. Against 3 measured activation energies of hydrides' and HCl's sticking on Si(001) and Ge(001), with zero-point terms added and the lowest of our mechanisms for each, r²SCAN+rVV10 was off by 0.33 eV on average (98% of their mean size), and too low in each. On the same structures the error was 0.26 eV (77%) in HSE06-D3(BJ), 0.21 eV (62%) in rev-vdW-DF2, 0.19 eV (57%) in RPBE. An apparent activation energy of sticking is only a rough measure of the saddle's energy from the gas. RPBE has no dispersion term, so can put a state that dispersion binds, as it does a large adsorbed molecule, far too high. The methods' agreement is therefore also counted without it."], "members": [{"member": "H", "r²SCAN+rVV10": -2.86, "HSE06-D3(BJ)": -3.04, "rev-vdW-DF2": -2.83, "RPBE": -2.38, "ωB97M-V": -3.21}, {"member": "none", "note": "Its own record lists a doubt.", "r²SCAN+rVV10": -2.82, "HSE06-D3(BJ)": -2.93, "rev-vdW-DF2": -2.52, "RPBE": -2.09}], "agreement": {"margin": 0.03, "all methods but RPBE": {"on_each_member's_sign": {"agree": 2, "disagree": 0}, "on_each_pair's_order": {"agree": 1, "disagree": 0}}, "all methods": {"on_each_member's_sign": {"agree": 2, "disagree": 0}, "on_each_pair's_order": {"agree": 1, "disagree": 0}}, "HSE06-D3(BJ) against r²SCAN+rVV10": {"on_each_member's_sign": {"agree": 2, "disagree": 0}, "on_each_pair's_order": {"agree": 1, "disagree": 0}, "mean_difference": -0.145, "mean_absolute_difference_as_percent_of_the_mean_size": 5.1, "mean_absolute_difference_in_changes_between_members_as_percent_of_their_mean_size": 175.0}, "rev-vdW-DF2 against r²SCAN+rVV10": {"on_each_member's_sign": {"agree": 2, "disagree": 0}, "on_each_pair's_order": {"agree": 1, "disagree": 0}, "mean_difference": 0.165, "mean_absolute_difference_as_percent_of_the_mean_size": 5.8, "mean_absolute_difference_in_changes_between_members_as_percent_of_their_mean_size": 675.0}, "RPBE against r²SCAN+rVV10": {"on_each_member's_sign": {"agree": 2, "disagree": 0}, "on_each_pair's_order": {"agree": 1, "disagree": 0}, "mean_difference": 0.605, "mean_absolute_difference_as_percent_of_the_mean_size": 21.3, "mean_absolute_difference_in_changes_between_members_as_percent_of_their_mean_size": 625.0}}}]}